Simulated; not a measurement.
{"formula": "Ca3N2", "space_group": "R-3c", "property": "point defect", "of": {"defect": "interstitial H"}, "method": {"name": "HSE06 supercell at one k-point, with the atoms held where r²SCAN left them after a search in PBEsol, and corrected for its size", "program": "VASP 6.6.1, with our DFT code for the band gap and the permittivities, and pydefect 0.10.1 for the correction", "known_error": "Hydrogen's levels were 0.09 eV from measured ones on average in eight semiconductors."}, "notes": ["Charges from +1 to −1 were calculated, in a supercell of 60 atoms whose images lie 10.9 Å apart. There, at one mean-value k-point, away from Γ, VASP relaxed eleven defect structures with PBEsol, and then, with r²SCAN, the best at each charge that the defect held. A relaxation stops, often at its first step in the second functional, once it is predicted to gain under 4 meV more in the first or 8 meV in the second, and that gain is counted. One that runs out of steps may have up to 50 meV left. The size correction (after Kumagai and Oba) uses a static permittivity of 13 to 20 by axis.", "Only the nearest neighbours are listed, so longer bonds may be left out.", "The remaining notes are on the crystal's structure and ground state.", "A real form can lie above another if it is made at high pressure or temperature. DFT can also misrank two forms, as r²SCAN puts rutile above anatase, and hcp Co above bcc.", "The gap in r²SCAN is typically 20 to 30% too narrow, by our tests."], "caution": "Some of these results are doubtful; see the notes after them.", "structure": {"cell": {"a": 6.162, "c": 16.507}, "sites": [["Ca", "18e", 0.2991, 0, 0.25], ["N", "12c", 0, 0, 0.1461]], "relaxed_in": "r²SCAN", "starting_structure": "a calculated one from the Materials Project"}, "values": {"host_band_gap_eV": 1.72, "stable_charges": [1, -1], "further_charges_may_be_stable": true, "transition_levels": [{"charges": "+1/-1", "above_valence_band_eV": 1.67, "below_conduction_band_eV": 0.05}]}, "ground_state": {"method": "r²SCAN", "program": "our DFT code", "energy_above_hull_meV_per_atom": 17, "magnetic_order": "none"}, "notes_on_the_results": {"notes": ["VASP then ran HSE06 on three of the defect's structures and on the perfect cell, with the atoms held. Those are the states that were stable in r²SCAN or might become so, and the hybrid hasn't tested any other charge. The valence-band top is the perfect cell's highest level, moved by r²SCAN's step from its k-point to the true top, and the gap of 1.7 eV is HSE06's by our DFT code.", "As the Fermi level rises through the gap, the defect's charge goes from +1 to −1. (+1/−1) lies 1.67 eV above the valence-band top and 0.05 eV below the conduction-band bottom. It takes more than one electron at once, but there the charge 0 lies 0.03 eV higher by a hydrogen-like estimate, so near that a negative U isn't shown.", "Counting from the valence-band top, the study from r²SCAN's energies, in the same gap, has (+1/−1) at 1.58 eV.", "At a charge of +1, it has 1 N at 1.04 Å. At a charge of −1, it has 6 Ca at 2.45 Å and 2 N at 2.70 Å.", "The level (+1/−1) lies so near the conduction-band bottom that the charge −1 may not be stable.", "The remaining notes are on the crystal's structure and ground state.", "The crystal lies 17 meV per atom above another structure of this formula, one from the Materials Project in space group Ia-3."]}, "run_times": {"this_property": ["Our DFT code, r²SCAN single point (10 atoms, 4×4×4 k-mesh): 5 s on 4 vCPUs (Intel Xeon 6975P-C).", "Our DFT code, HSE06 single point with band energies (10 atoms, 108 k-points, bands at 1 k-point): 48 s on 16 vCPUs (Intel Xeon).", "Our DFT code, r²SCAN single point with band energies (10 atoms, 100 k-points, bands at 4 k-points): 6 s on 4 vCPUs (Intel Xeon).", "Our DFT code, r²SCAN DFPT Γ-point phonons, permittivity and Born charges with their ground state (10 atoms, 5×5×5 k-mesh, further k-points of its own for the field's response): 27 s on 16 vCPUs (AMD EPYC).", "pydefect, finite-size charge corrections, 13 runs: 2 to 4 s each on 4 vCPUs, summing to 32 s.", "Its runs, timed or not, include those on the perfect crystal, and the semilocal search for the defect's structures."]}}